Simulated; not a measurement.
{"property": "hyperfine couplings of a paramagnetic defect, as ESR and ENDOR would see them", "host": "orthorhombic Si₂N₂O", "formula": "Si2N2O", "defect": "F on a site of O next to a vacancy of N", "symbol": "F_O–v_N", "charge": 1, "spin_S": "1/2", "method": "Every coupling is calculated by DFT, and not measured, in the plane-wave PAW program VASP 6.6.1 (a patched build), with the tensors as in Szász, Hornos, Marsman and Gali (Phys. Rev. B 88, 075202). Each is under its method's name: the screened hybrid HSE06; DD-PBE0, an unscreened hybrid with a share of 1/ε∞ = 0.311 of exact exchange (with ε∞ from r²SCAN in our DFT code); the meta-GGA r²SCAN; or the GGA PBEsol. With less exact exchange a trapped carrier tends to spread further. The cell has 160 sites, on r²SCAN's lattice from our DFT code, with the Γ point alone, a cutoff of 400 eV and the PAW files F, N, O and Si_GW. The starting structure and the spin came from an earlier search over sites, shapes and spins, in r²SCAN and HSE06 in our DFT code. HSE06 relaxed it at that spin, aiming at forces under 0.05 eV/Å. Each method was then made self-consistent at that one structure and spin, from HSE06's orbitals. The contact term includes VASP's perturbative term for the core's polarisation at F, N and O, which VASP finds with a GGA's potential in every method. It leaves out the frozen core's polarisation at Si. The calculation is scalar-relativistic, with no spin–orbit coupling, and so has no g shift and no orbital term. It has no vibrations either. Nuclear spins, moments and abundances are from EasySpin's table, after Stone (IAEA INDC(NDS)-0658 and 0650).", "lab_check": "For nuclei other than transition-metal guests' own, the method passed its check against 73 measured couplings of 45 centres: HSE06's median error in a coupling's size was 7%, with 65 within 30%. DD-PBE0's was 7%, r²SCAN's 10% and PBEsol's 19%. HSE06's median error in 16 measured quadrupole couplings' sizes was 8%, and 58 of 71 centres had the point group of their source's model. Signs weren't checked, and many of the measured values were read from abstracts or from others' tables. Another 8 measured centres have no finished calculation.", "known_error": "In tests in HSE06 on a few centres, the largest coupling of the atom with the most spin changed by up to 7% in a cell twice as large (5 centres, in SiC, AlN, Si₃N₄ and HfO₂), by up to 3% with a higher cutoff and finer grids (9 centres), and by under 1% when relaxed further (10). In the first two of those tests, weaker couplings changed by up to 11% and 6%. All of those were at the Γ point. For five more centres in smaller cells of InGaZnO₄, In₂O₃ and ZnO, three of them at a mean-value point, the higher cutoff and finer grids changed none by over 4%. In narrower gaps the spin reaches further, and the errors are larger: for Se⁺ in Si, in PBEsol, 512 sites on a mesh changed the nearest Si's coupling by about 20%, and a weaker one by over a factor of two. Each PAW file was tested on a few small radicals or free ions, against all-electron X2C in PySCF in the same functional, with the coupling's operator by our own code. Each isotope below has VASP's error in a for the worst test with s-like spin, and for the worst with pure p or d spin, whose a comes from polarisation alone, where there was such a test. Those errors are percentages of the all-electron HSE06 value, and a positive one lies on the side away from zero. With p or d spin, much of r²SCAN's and PBEsol's difference from HSE06 in a is this error in the core's treatment, so b and the atoms' spins compare the functionals more fairly. The field gradients weren't tested in that way. Quadrupole couplings of B, Zn, Ga, Ge and In may be somewhat off. Searching 61 defects again, with three times the random moves, found a lower state at 7 of their 183 stable charges (4%).", "definitions": "Couplings are for H = S·A·I, with the state's whole spin S, and include the sign of the isotope's magnetic moment. The isotropic part a is the contact term. The axial part b is half of the dipolar principal value of largest size, so an axial tensor has a + 2b along its axis and a − b across it. At g = 2, 28.0 MHz splits a line by 1 mT. Vzz is the electric field gradient's principal value of largest size, and η is |Vxx − Vyy|/|Vzz|. In the methods other than HSE06, b and Vzz are from the principal values whose axes lie nearest to HSE06's. An atom's spin is the net spin, in electrons, of all the space that is nearer to it than to any other atom, so a vacancy's is shared among its neighbours. The parts by angular momentum are those within its PAW sphere, which misses much of a diffuse orbital and can take in some of a neighbour's. Places are in Å from the defect's middle. They and the axes are in the Cartesian frame of the primitive cell below. A small v is a vacancy.", "notes": ["In the search this charge was never the lowest, at any Fermi level in the gap, so it would be seen only out of equilibrium, as after light or irradiation."], "structure_in_HSE06": {"in_words": "One F lies on a 2-fold site of O, with 1 Si at 1.66 Å. A 3-fold site of N is empty, 2.69 Å from the F. Of the host's other atoms, these have drawn together: Si–Si from 3.04 to 2.54 Å.", "atoms_as_element_x_y_z_spin": ["F -1.00 0.86 -0.26 0.02", "Si 1.11 0.27 -0.37 0.19", "Si -2.62 0.63 -0.50 0.00", "Si 0.58 -0.88 1.96 0.25", "Si 2.04 -2.08 -0.63 0.24"]}, "spin_on_all_atoms_by_element": {"HSE06": {"F": 0.02, "N": 0.19, "O": 0.08, "Si": 0.71}, "DD-PBE0": {"F": 0.02, "N": 0.19, "O": 0.08, "Si": 0.72}, "r²SCAN": {"F": 0.02, "N": 0.19, "O": 0.08, "Si": 0.71}, "PBEsol": {"F": 0.02, "N": 0.2, "O": 0.09, "Si": 0.69}}, "isotopes": {"¹⁹F": {"I": "1/2", "γ/2π_MHz/T": 40.078, "natural_abundance_percent": 100.0, "tests_on_radicals": {"with s-like spin": {"all_electron_a_in_HSE06_MHz": 999, "VASP's_error_percent": {"HSE06": -1, "r²SCAN": 7, "PBEsol": 0}}, "with pure p spin": {"all_electron_a_in_HSE06_MHz": 153, "VASP's_error_percent": {"HSE06": 32, "r²SCAN": 205, "PBEsol": 59}}, "VASP's_error_in_b_in_HSE06_percent": 1}}, "²⁹Si": {"I": "1/2", "γ/2π_MHz/T": -8.465, "natural_abundance_percent": 4.6832, "tests_on_radicals": {"with s-like spin": {"all_electron_a_in_HSE06_MHz": -416, "VASP's_error_percent": {"HSE06": 1, "r²SCAN": -5, "PBEsol": 2}}, "with pure p spin": {"all_electron_a_in_HSE06_MHz": -145, "VASP's_error_percent": {"HSE06": 3, "r²SCAN": -15, "PBEsol": 8}}, "VASP's_error_in_b_in_HSE06_percent": -1}}, "¹⁷O": {"I": "5/2", "γ/2π_MHz/T": -5.774, "Q_barn": -0.0256, "natural_abundance_percent": 0.038, "tests_on_radicals": {"with s-like spin": {"all_electron_a_in_HSE06_MHz": -275, "VASP's_error_percent": {"HSE06": 3, "r²SCAN": 15, "PBEsol": 6}}, "with pure p spin": {"all_electron_a_in_HSE06_MHz": -58.8, "VASP's_error_percent": {"HSE06": 5, "r²SCAN": 69, "PBEsol": 19}}, "VASP's_error_in_b_in_HSE06_percent": 2}}, "¹⁴N": {"I": "1", "γ/2π_MHz/T": 3.078, "Q_barn": 0.02044, "natural_abundance_percent": 99.632, "tests_on_radicals": {"with s-like spin": {"all_electron_a_in_HSE06_MHz": 127, "VASP's_error_percent": {"HSE06": 2, "r²SCAN": 13, "PBEsol": 5}}, "with pure p spin": {"all_electron_a_in_HSE06_MHz": 26.2, "VASP's_error_percent": {"HSE06": 6, "r²SCAN": 67, "PBEsol": 22}}, "VASP's_error_in_b_in_HSE06_percent": 3}}}, "about_the_shells": "No symmetry was imposed on the runs. The approximate point group has those of the crystal's operations that keep the nearby atoms within 0.07 Å (0.2 Å in a flexible network, if its bonds match), and the main spins and their couplings within 15%, in HSE06 or on a mesh if one was run. Spins and tensors are averaged over it, since the supercell and its k-point often have less symmetry than the defect. Where they split like nuclei by more than that, the group found is too low. A shell is the nuclei of one element that lie about as far from the defect's middle and whose principal values match within about 5% of the largest, by symmetry or by chance. Its values are their mean, and its place, neighbours and axis are those of one of them. Only the defect's own atoms, those with the most spin and the most strongly coupled are given, and none that lies nearly as close to the defect's image in the next cell. The values are for one frozen structure, whose spin can be gathered on fewer atoms than ESR finds. A real centre that hops or tunnels between like distortions shows their average, and one on another of the host's sites may differ.", "approximate_point_group": "C1", "shells": [{"nucleus": "¹⁹F", "count": 1, "role": "the defect's own", "place_Å": "-1.00 0.86 -0.26", "from_the_nearest_atom_with_the_most_spin_Å": 3.23, "neighbours": "1 Si at 1.66 Å", "spin_on_each_atom": {"HSE06": 0.018, "DD-PBE0": 0.018, "r²SCAN": 0.019, "PBEsol": 0.019}, "spin_in_its_sphere_in_HSE06": {"s": 0.001, "p": 0.006}, "isotropic_a_MHz": {"HSE06": 120, "DD-PBE0": 120, "r²SCAN": 129, "PBEsol": 119}, "core's_part_of_a_in_HSE06_MHz": -7.74, "axial_b_MHz": {"HSE06": 16.5, "DD-PBE0": 16.6, "r²SCAN": 17.5, "PBEsol": 16.4}, "principal_values_in_HSE06_MHz": [153, 103, 103], "axis_of_b_in_HSE06": "0.65 -0.59 0.48"}, {"nucleus": "²⁹Si", "count": 1, "role": "the one with the most spin in HSE06", "place_Å": "0.58 -0.88 1.96", "neighbours": "1 O at 1.61 Å and 2 N at 1.70 to 1.73 Å", "spin_on_each_atom": {"HSE06": 0.247, "DD-PBE0": 0.251, "r²SCAN": 0.246, "PBEsol": 0.229}, "spin_in_its_sphere_in_HSE06": {"s": 0.039, "p": 0.082, "d": 0.012}, "isotropic_a_MHz": {"HSE06": -353, "DD-PBE0": -357, "r²SCAN": -370, "PBEsol": -339}, "axial_b_MHz": {"HSE06": -29.0, "DD-PBE0": -29.5, "r²SCAN": -28.7, "PBEsol": -26.4}, "principal_values_in_HSE06_MHz": [-411, -325, -324], "axis_of_b_in_HSE06": "-0.14 -0.19 0.97"}, {"nucleus": "²⁹Si", "count": 1, "place_Å": "2.04 -2.08 -0.63", "from_the_nearest_atom_with_the_most_spin_Å": 3.2, "neighbours": "1 O at 1.60 Å and 2 N at 1.70 to 1.73 Å", "spin_on_each_atom": {"HSE06": 0.238, "DD-PBE0": 0.241, "r²SCAN": 0.237, "PBEsol": 0.223}, "spin_in_its_sphere_in_HSE06": {"s": 0.039, "p": 0.08, "d": 0.016}, "isotropic_a_MHz": {"HSE06": -353, "DD-PBE0": -356, "r²SCAN": -367, "PBEsol": -344}, "axial_b_MHz": {"HSE06": -28.6, "DD-PBE0": -29.1, "r²SCAN": -28.3, "PBEsol": -26.2}, "principal_values_in_HSE06_MHz": [-410, -325, -324], "axis_of_b_in_HSE06": "-0.39 0.89 0.25"}, {"nucleus": "²⁹Si", "count": 1, "place_Å": "1.11 0.27 -0.37", "from_the_nearest_atom_with_the_most_spin_Å": 2.65, "neighbours": "2 N at 1.72 to 1.73 Å", "spin_on_each_atom": {"HSE06": 0.191, "DD-PBE0": 0.191, "r²SCAN": 0.189, "PBEsol": 0.196}, "spin_in_its_sphere_in_HSE06": {"s": -0.01, "p": 0.046, "d": 0.032}, "isotropic_a_MHz": {"HSE06": 107, "DD-PBE0": 118, "r²SCAN": 81.0, "PBEsol": 47.8}, "axial_b_MHz": {"HSE06": -21.2, "DD-PBE0": -21.5, "r²SCAN": -21.0, "PBEsol": -19.9}, "principal_values_in_HSE06_MHz": [133, 125, 65.0], "axis_of_b_in_HSE06": "0.77 -0.41 -0.49"}, {"nucleus": "¹⁷O", "count": 1, "place_Å": "3.57 -1.77 -0.25", "from_the_nearest_atom_with_the_most_spin_Å": 3.82, "neighbours": "2 Si at 1.60 to 1.64 Å", "spin_on_each_atom": {"HSE06": 0.039, "DD-PBE0": 0.038, "r²SCAN": 0.039, "PBEsol": 0.04}, "spin_in_its_sphere_in_HSE06": {"s": 0.006, "p": 0.025}, "isotropic_a_MHz": {"HSE06": -51.2, "DD-PBE0": -51.7, "r²SCAN": -53.9, "PBEsol": -49.2}, "core's_part_of_a_in_HSE06_MHz": 3.39, "axial_b_MHz": {"HSE06": -5.53, "DD-PBE0": -5.53, "r²SCAN": -5.74, "PBEsol": -5.48}, "principal_values_in_HSE06_MHz": [-62.3, -46.0, -45.4], "axis_of_b_in_HSE06": "0.74 -0.67 0.05", "quadrupole_coupling_eQVzz/h_MHz": {"HSE06": -5.14, "DD-PBE0": -5.18, "r²SCAN": -4.88, "PBEsol": -4.82}, "η_in_HSE06": 0.23}, {"nucleus": "¹⁷O", "count": 1, "place_Å": "-0.96 -1.31 2.08", "from_the_nearest_atom_with_the_most_spin_Å": 1.61, "neighbours": "2 Si at 1.61 to 1.63 Å", "spin_on_each_atom": {"HSE06": 0.037, "DD-PBE0": 0.037, "r²SCAN": 0.037, "PBEsol": 0.039}, "spin_in_its_sphere_in_HSE06": {"s": 0.003, "p": 0.028}, "isotropic_a_MHz": {"HSE06": -21.7, "DD-PBE0": -22.2, "r²SCAN": -24.1, "PBEsol": -19.1}, "core's_part_of_a_in_HSE06_MHz": 4.67, "axial_b_MHz": {"HSE06": -6.31, "DD-PBE0": -6.31, "r²SCAN": -6.46, "PBEsol": -6.25}, "principal_values_in_HSE06_MHz": [-34.3, -15.7, -15.1], "axis_of_b_in_HSE06": "-0.48 -0.31 0.82", "quadrupole_coupling_eQVzz/h_MHz": {"HSE06": -5.26, "DD-PBE0": -5.3, "r²SCAN": -5.0, "PBEsol": -4.93}, "η_in_HSE06": 0.16}, {"nucleus": "²⁹Si", "count": 1, "place_Å": "0.62 0.68 4.42", "from_the_nearest_atom_with_the_most_spin_Å": 2.92, "neighbours": "1 O at 1.62 Å and 3 N at 1.71 to 1.72 Å", "spin_on_each_atom": {"HSE06": 0.008, "DD-PBE0": 0.008, "r²SCAN": 0.009, "PBEsol": 0.009}, "spin_in_its_sphere_in_HSE06": {"s": 0.002, "p": 0.004, "d": 0.002}, "isotropic_a_MHz": {"HSE06": -19.7, "DD-PBE0": -19.5, "r²SCAN": -21.0, "PBEsol": -20.5}, "axial_b_MHz": {"HSE06": -1.81, "DD-PBE0": -1.81, "r²SCAN": -1.86, "PBEsol": -1.77}, "principal_values_in_HSE06_MHz": [-23.3, -17.9, -17.9], "axis_of_b_in_HSE06": "-0.34 -0.09 0.94"}, {"nucleus": "¹⁴N", "count": 1, "place_Å": "1.00 0.56 2.75", "from_the_nearest_atom_with_the_most_spin_Å": 1.7, "neighbours": "3 Si at 1.70 to 1.71 Å", "spin_on_each_atom": {"HSE06": 0.044, "DD-PBE0": 0.044, "r²SCAN": 0.044, "PBEsol": 0.044}, "spin_in_its_sphere_in_HSE06": {"s": 0.006, "p": 0.025}, "isotropic_a_MHz": {"HSE06": 18.2, "DD-PBE0": 18.5, "r²SCAN": 19.7, "PBEsol": 16.8}, "core's_part_of_a_in_HSE06_MHz": -1.63, "axial_b_MHz": {"HSE06": 2.21, "DD-PBE0": 2.22, "r²SCAN": 2.28, "PBEsol": 2.12}, "principal_values_in_HSE06_MHz": [22.6, 16.2, 15.8], "axis_of_b_in_HSE06": "0.25 0.43 0.87", "quadrupole_coupling_eQVzz/h_MHz": {"HSE06": -2.26, "DD-PBE0": -2.28, "r²SCAN": -2.16, "PBEsol": -2.12}, "η_in_HSE06": 0.06}], "agreement_between_methods": {"about": "Each is against HSE06. The overlap is 1 − Σ|s − s′|/Σ(|s| + |s′|) over all atoms, and is 1 where their spins are the same. The counts and the mean are over the shells above that have a principal value of 5 MHz or more in HSE06, and the mean is of the changes' sizes, in the principal value whose axis lies nearest to that of HSE06's largest.", "DD-PBE0": {"overlap_of_the_atoms'_spins": 0.99, "shells_with_the_same_sign_of_a": "8 of 8", "same_strongest_shell": true, "mean_change_in_the_largest_principal_value_percent": 2}, "r²SCAN": {"overlap_of_the_atoms'_spins": 0.99, "shells_with_the_same_sign_of_a": "8 of 8", "same_strongest_shell": true, "mean_change_in_the_largest_principal_value_percent": 8}, "PBEsol": {"overlap_of_the_atoms'_spins": 0.97, "shells_with_the_same_sign_of_a": "8 of 8", "same_strongest_shell": false, "mean_change_in_the_largest_principal_value_percent": 10}}, "host_crystal": {"space_group": "Cmc2_1", "primitive_cell_Å": ["0.0000 0.0000 4.8559", "4.4423 2.7505 0.0000", "-4.4423 2.7505 0.0000"], "supercell_matrix": [[-2, 2, 1], [-2, -2, -1], [0, -2, 1]], "nearest_image_Å": 13.5}, "run_times": ["a rough start in PBEsol or PBEsol+U, an HSE06 relaxation, and the couplings in HSE06 and then in the three other methods, in VASP (159 atoms): 4,723 s on 16 vCPUs (AMD EPYC)."]}